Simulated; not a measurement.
{"formula": "Ti0.5Zr0.5", "space_group": "P6_3/mmc", "property": "random alloy", "of": {"alloy": "Ti1-xZrx", "x": 0.5}, "method": {"name": "r²SCAN on a special quasirandom cell of 60 atoms, at 0 K and without the entropy of mixing", "program": "The DFT code, and icet 4.0 for the arrangement", "known_error": "In our tests on six alloys of two metals, the mixing energy missed the measured or fitted one by 17 meV per atom on average, and by 48 in Cu–Au."}, "notes": ["Neither end member was found to have moments, and the cell was calculated without spin.", "The distances are means over each shared site's 12 nearest atoms.", "The formation energy is relative to ω-Ti (lower in r²SCAN than its usual form) and ω-Zr (lower in r²SCAN than its usual form)."], "structure": {"cell": {"a": 3.106, "c": 4.881}, "sites": [[{"Ti": 0.5, "Zr": 0.5}, "2c", "1/3", "2/3", 0.25]], "relaxed_in": "r²SCAN", "starting_structure": "one between the relaxed Ti and Zr, both begun in the structure of Ti, which is a measured one from the Crystallography Open Database"}, "values": {"mixing_energy_meV_per_atom": 53.3, "interaction_parameter_eV_per_shared_site": 0.213, "formation_energy_eV_per_atom": 0.068, "density_g_per_cm3": 5.66, "volume_Å3_per_atom": 20.39, "volume_above_vegards_law_percent": 0.7, "mean_nearest_neighbour_distances_Å": {"Ti–Ti": 3.02, "Ti–Zr": 3.07, "Zr–Zr": 3.13}}, "ground_state": {"method": "r²SCAN", "program": "dft", "energy_above_hull_meV_per_atom": 68}, "notes_on_the_results": {"notes": ["Among measured and predicted phases the hull is of Ti in its lowest form and Zr in its lowest form, and lies 15 meV per atom below the end members in this structure, from which the mixing energy is taken.", "The mixing energy takes the end members on the cell's own k-points, and would be 53.4 meV per atom with them on their usual meshes. In our tests on small cells of metals, the k-points left errors of up to 4 meV per atom in the mixing energy.", "The structure is the supercell's average, in Ti's symmetry, and the atoms lie up to 0.24 Å from its sites. A learned potential took the relaxation's first steps, and DFT finished it.", "Another structure of this formula, one from OQMD in space group Amm2, lies 23 meV per atom below the crystal. That structure has a formation energy of 0.045 eV per atom and 20.4 Å³ per atom, and is listed with 10 atoms in its primitive cell. On its own mesh of k-points, that structure's gap is zero in r²SCAN."]}, "run_times": {"this_property": ["r²SCAN single point, 8 runs (2 atoms): from 1 s (1,764 k-points, light settings) to 36 s (3,000 k-points) on 4 vCPUs, summing to 92 s.", "r²SCAN single point (60 atoms, 100 k-points): 19 min on 16 vCPUs (Intel Xeon).", "r²SCAN relaxation, 4 runs (2 atoms): from 9 s (3,179 k-points, 5 steps) to 41 s (5,200 k-points, 5 steps) on 4 vCPUs, summing to 1.7 min.", "r²SCAN relaxation (60 atoms, 48 k-points, 6 steps): 54 min on 16 vCPUs (AMD EPYC).", "r²SCAN single point with band energies, 2 runs (2 atoms): 3 s (1,521 k-points, bands at 424 k-points) and 10 s (1,152 k-points, bands at 326 k-points) on 4 vCPUs (AMD EPYC).", "The learned potential PET-MAD, first guess at the structure, which DFT may not use (2 atoms): 12 s on 4 vCPUs (AMD EPYC).", "The learned potential PET-MAD, relaxations of the shaken end members, with the choice of their supercell (60 atoms): 34 s on 4 vCPUs (AMD EPYC).", "icet and the learned potential PET-MAD, search for a special quasirandom structure, and its relaxation to start DFT from (60 atoms): 39 s on 4 vCPUs (AMD EPYC).", "Together these used 20 vCPU-hours.", "Its runs, timed or not, include those on its pure end members."]}}